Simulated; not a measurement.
{"formula": "AgAlSe2", "space_group": "I-42d", "property": "the gap, split-off energies, and Rashba and valley splittings of an insulator", "method": {"name": "a study of the band edges with spin–orbit coupling, starting from the crystal as relaxed in r²SCAN", "program": "dft", "settings": {"functional": "r2SCAN"}, "run_in": "r²SCAN with spin–orbit coupling", "as_run": ["The DFT code calculated the crystal again in r²SCAN with spin–orbit coupling, self-consistently and with no atom moved."], "in_general": "The DFT code finds the band edges self-consistently with spin–orbit coupling, on the ground state's structure. A Rashba or other linear coefficient is half the slope at which the spins' branches part, from where time reversal joins them. In r²SCAN, split-off energies lie typically 5% under the measurements in Carrier and Wei (arXiv:cond-mat/0403409). One giant Rashba splitting matches Sakano's photoemission (arXiv:1205.3005). The gaps are too narrow. The DFT code gives the levels and spins. Our own scripts take their differences and slopes, and take the crystal field out of a split-off energy by Hopfield's model."}, "notes": ["The DFT code calculated the crystal again in r²SCAN with spin–orbit coupling, self-consistently and with no atom moved."], "values": {"band_gap_with_spin–orbit_coupling_in_r²SCAN_in_eV": 1.75, "split-off_energy_of_the_valence_edge_in_r²SCAN_in_eV": 0.192, "spin_splitting_at_the_valence_edge_in_r²SCAN_in_meV": 30, "linear_coefficient_of_the_valence_edge's_spin_splitting_in_r²SCAN_in_eV_Å": 0.35, "share_of_Rashba's_pattern_in_the_valence_edge's_spins_in_r²SCAN_in_%": 0, "share_of_the_valence_edge's_spins_on_one_axis_in_r²SCAN_in_%": 50, "overall_share_of_the_valence_edge's_spins_on_one_axis_in_r²SCAN_in_%": 50, "split-off_energy_of_the_conduction_edge_in_r²SCAN_in_eV": null, "spin_splitting_at_the_conduction_edge_in_r²SCAN_in_meV": 0, "linear_coefficient_of_the_conduction_edge's_spin_splitting_in_r²SCAN_in_eV_Å": 0.03, "share_of_Rashba's_pattern_in_the_conduction_edge's_spins_in_r²SCAN_in_%": 0, "share_of_the_conduction_edge's_spins_on_one_axis_in_r²SCAN_in_%": null, "overall_share_of_the_conduction_edge's_spins_on_one_axis_in_r²SCAN_in_%": null, "valley_splitting_of_the_valence_edge_in_r²SCAN_in_meV": 0}, "structure": {"cell": {"a": 6, "c": 10.939}, "sites": [["Ag", "4a", 0, 0, 0], ["Al", "4b", 0, 0, 0.5], ["Se", "8d", 0.2876, 0.25, 0.125]], "relaxed_in": "r²SCAN", "starting_structure": "a measured one from the Crystallography Open Database"}, "notes_on_the_results": {"notes": ["Band gap with the coupling: 1.75 eV, indirect, from a point near k = (0.04, 0, 0) to Γ, against 1.79 eV without it. At the conduction edge's k-point the direct gap is only 8.0 meV wider. Here k is in the reciprocal axes of the conventional cell.", "Without the coupling, the valence edge at Γ has three levels within 269 meV. With it, the second pair of levels there lies 226 meV lower than the first, and the third 377 meV lower. That fits one threefold level which the crystal field has split, with a split-off energy of 192 meV, though the levels' orbitals weren't examined.", "Without the coupling, the conduction edge isn't a threefold level that lies clear of the other bands, so it gets no split-off energy.", "Spins at the valence edge: the band's two branches lie 30 meV apart. The edge lies 0.044 Å⁻¹ from Γ, where time reversal makes them meet, and 8.0 meV higher than the band there. Near Γ they part by 2αk, with a linear coefficient α of 0.35 eV Å across [0 0 1] and next to nothing along it. The spins turn the opposite way to k as k goes round the point, in Dresselhaus's pattern. Their component along any one axis makes up at most 50% of their squared length, with each direction of k weighted by its splitting squared. By the same measure, Rashba's pattern makes up 0%.", "Spins at the conduction edge: the band's two branches lie within 1 meV of each other. Near Γ they have no splitting that is linear in k, or one with a coefficient under 0.05 eV Å."]}, "run_times": {"this_calculation": ["r²SCAN+SOC single point with band energies (8 atoms, 75 k-points, with a search for the band edges over many further k-points): 18 s on 16 vCPUs (AMD EPYC)."]}}